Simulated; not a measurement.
{"formula": "Ba2CoTeO6", "space_group": "Fm-3m", "property": "lattice thermal conductivity", "of": {"temperature_K": 300}, "method": {"name": "the phonons' Boltzmann equation with three-phonon, four-phonon and isotope scattering but none by spins, and wave-like tunnelling between branches, on forces from r²SCAN+U", "program": "The DFT code, phono3py 4.13 and FourPhonon 1.3, with our own scripts for the force constants", "known_error": "In our test of r²SCAN near 300 K on 44 crystals that are bonded in three dimensions, it lay typically 13% above single crystals' measured values and 50% above polycrystals', and one in ten was off by a factor of 2. None of those was a metal or a magnet, or held hydrogen."}, "notes": ["The crystal is taken as perfectly ordered, and any mixing of its elements on one kind of site, as in a solid solution, would usually lower the conductivity, and greatly if their masses differ widely.", "The conductivity is a mean over directions, for the perfect lattice as it is at 0 K, whether or not that survives to this temperature.", "The force constants were fitted to the forces in 26 randomly displaced supercells, with Born charges found by perturbation theory with PBEsol+U, on the crystal as relaxed in that, with a U of 3.32 eV on Co.", "The strongest bonds set the cubic forces' share, which says little of a loosely held atom.", "The carriers' medians are weighted by the heat that each mode carries, and that of the free path needn't be the product of the other two. These medians follow whichever modes still carry the heat, so more scattering can raise them.", "Branches are counted from the lowest at each wavevector.", "The phonons' mesh has 729 wavevectors, and a listed mode's share of the heat is that of all its equivalent wavevectors together. The modes nearest Γ also stand for the longer waves that the mesh misses, so their shares, and those of the lowest frequencies, depend on the mesh.", "Tunnelling between branches is in the conductivity, and is left out of the shares of the heat and of the medians.", "The heat capacity and the diffusivity too are the vibrations' alone.", "Wavevectors q are in the reciprocal axes of the conventional cell.", "The values leave out spin–orbit coupling.", "The remaining notes are on the crystal's structure and ground state.", "In our tests on oxides, the gap in r²SCAN with a U missed measured ones by 0.5 eV on average, and was about as often too wide as too narrow.", "r²SCAN+U can choose the wrong magnetic order, or give one to a crystal that really has none."], "structure": {"cell": {"a": 8.155}, "sites": [["Ba", "8c", 0.25, 0.25, 0.25], ["Co", "4a", 0, 0, 0], ["Te", "4b", 0.5, 0.5, 0.5], ["O", "24e", 0.2622, 0, 0]], "relaxed_in": "r²SCAN+U (U = 2.3 eV on Co)", "starting_structure": "a calculated one from the Alexandria database"}, "values": {"conductivity_W_per_m_K": 5.9, "isotopically_pure_conductivity_W_per_m_K": 6.0, "conductivity_in_100_nm_grains_W_per_m_K": 4.3, "frequency_below_which_heat_is_carried_in_100_nm_grains_cm-1": {"50%": 87, "90%": 357}, "percent_of_heat_by_the_lowest_three_branches_in_100_nm_grains": 59, "lattice_thermal_diffusivity_mm2_per_s": 2.4, "isochoric_heat_capacity_MJ_per_m3_K": 2.5, "heat_carriers": {"median_free_path_nm": 24, "median_speed_km_per_s": 2.9, "median_lifetime_ps": 8.1, "percent_of_heat_capacity_that_carries_half_the_heat": 1.4}, "frequency_below_which_heat_is_carried_cm-1": {"50%": 73, "90%": 214}, "percent_of_heat_by_frequency_cm-1": {"0 to 50": 34, "50 to 100": 32, "100 to 150": 11, "150 to 200": 12, "200 to 250": 3, "250 to 300": 1, "300 to 350": 0, "350 to 400": 1, "400 to 450": 2, "over 450": 5}, "percent_of_heat_by_branch": {"1": 18, "2": 22, "3": 29, "4": 1, "5": 1, "6": 2, "7 to 30": 25}, "modes_that_carry_the_most_heat": [{"branch": 3, "at": "q = (1/9, 1/9, 1/9)", "equivalent_wavevectors": 8, "frequency_cm-1": 47, "speed_km_per_s": 5.8, "lifetime_ps": 32, "percent_of_heat": 11.6}, {"branch": 3, "at": "q = (1/3, 1/9, 1/9)", "equivalent_wavevectors": 24, "frequency_cm-1": 81, "speed_km_per_s": 4.9, "lifetime_ps": 8.2, "percent_of_heat": 4.4}, {"branch": 3, "at": "q = (2/9, 2/9, 0)", "equivalent_wavevectors": 12, "frequency_cm-1": 72, "speed_km_per_s": 5.1, "lifetime_ps": 12, "percent_of_heat": 3.9}, {"branch": 2, "at": "q = (2/9, 2/9, 0)", "equivalent_wavevectors": 12, "frequency_cm-1": 45, "speed_km_per_s": 3.3, "lifetime_ps": 23, "percent_of_heat": 3.1}, {"branch": 1, "at": "q = (2/9, 0, 0)", "equivalent_wavevectors": 6, "frequency_cm-1": 32, "speed_km_per_s": 3.4, "lifetime_ps": 35, "percent_of_heat": 3.1}, {"branch": 2, "at": "q = (2/9, 0, 0)", "equivalent_wavevectors": 6, "frequency_cm-1": 32, "speed_km_per_s": 3.4, "lifetime_ps": 35, "percent_of_heat": 3.1}, {"branch": 2, "at": "q = (1/3, 1/9, 1/9)", "equivalent_wavevectors": 24, "frequency_cm-1": 49, "speed_km_per_s": 3.0, "lifetime_ps": 14, "percent_of_heat": 3.0}, {"branch": 3, "at": "q = (2/9, 0, 0)", "equivalent_wavevectors": 6, "frequency_cm-1": 47, "speed_km_per_s": 5.1, "lifetime_ps": 13, "percent_of_heat": 2.5}], "heat_capacity_weighted_anharmonic_linewidth_percent_of_frequency": 1.7, "cubic_forces_at_classical_thermal_displacements_percent_of_harmonic": 18, "four_phonon_percent_of_heat_carrying_phonons_scattering": 10, "tunnelling_percent_of_conductivity": 4}, "ground_state": {"method": "r²SCAN+U", "program": "dft", "energy_above_hull_meV_per_atom": 0, "magnetic_order": "antiferromagnetic"}, "notes_on_the_results": {"notes": ["The forces are those of the antiferromagnetic state that was calculated, at 0 K. Its spins or orbitals then have less symmetry than the crystal, so the fit averages the force constants over their domains, and misses the harmonic forces by 2.0%. Heat that the spins carry is left out, and so is their scattering of phonons. That scattering would lower the lattice's part, above all where the spins are disordered. In our test at 300 K, MnF₂, MnO and MnTe, and NiO and Fe₂O₃ with a U, came out at 0.7 to 1.4 times their measured conductivities, but Cr₂O₃ at 3.4 times.", "The conductivity would be 13% higher without four-phonon scattering, and unchanged in the relaxation-time approximation.", "Our own correction for the longest sound waves, which phono3py's mesh samples poorly, gives 12% of the conductivity.", "The grains' walls are taken to scatter every phonon. The conductivity in grains includes 0.25 W/(m K) of tunnelling, which was calculated again with the walls' scattering added to the modes' widths.", "Tunnelling isn't calculated again for the mean values without four-phonon scattering and with one isotope of each element, but is held at 0.25 W/(m K).", "By the fitted force constants, the lowest optical mode at Γ is 124 cm⁻¹, with 100% of its kinetic energy on Ba; and the lowest mode of the waves that double the cell, at L, is 82 cm⁻¹, moving the atoms mostly across the wavevector, with 62% of its kinetic energy on Ba, 23% on Te and 15% on O. A mode can be low because its atoms are heavy, so these shares needn't show which atom is held most loosely.", "A separate calculation of its harmonic spectrum, by frozen waves, found no imaginary mode at its own wavevectors."]}, "run_times": {"this_property": ["Drawing of randomly displaced supercells: 1 s on 4 vCPUs (AMD EPYC).", "r²SCAN+U single point, 30 runs (spin-polarised): from 31 s (60 atoms, 6 k-points) to 4.9 min (100 atoms, 4 k-points) on 16 vCPUs (AMD EPYC), summing to 46 min.", "PBEsol+U single point, 4 runs (20 atoms, spin-polarised): from 12 s (24 k-points, light settings) to 19 s (36 k-points) on 4 vCPUs (AMD EPYC), summing to 60 s.", "PBEsol+U search for the lowest filling of the orbitals, 2 runs (20 atoms, 8 k-points, spin-polarised, light settings): 7 to 36 s each on 4 vCPUs (AMD EPYC).", "PBEsol+U relaxation, 2 runs (20 atoms, spin-polarised): 13 s (36 k-points, 6 steps) and 25 s (150 k-points, 2 steps) on 16 vCPUs (AMD EPYC).", "PBEsol+U single point with band energies, 3 runs (20 atoms, 150 k-points, spin-polarised): from 16 s (bands at 10 k-points) to 27 s (bands at 97 k-points) on 16 vCPUs (AMD EPYC), summing to 61 s.", "PBEsol+U DFPT permittivity and Born charges with their ground state (20 atoms, 96 k-points, 384-point k-mesh for the field's response in a reduced basis, spin-polarised): 6.8 min on 16 vCPUs (AMD EPYC).", "phono3py and FourPhonon, phonon Boltzmann transport with three-phonon scattering and randomly sampled four-phonon processes, after a fit of force constants to given forces (10 atoms, 729 three-phonon q-points): 42 s on 16 vCPUs (Intel Xeon).", "Together these used 15 vCPU-hours."]}}